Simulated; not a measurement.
{"fragment": "CH3CH2CH", "formula": "C3H6", "face": "CoSi(100)", "about": "Part of a network of reactions for the thermal atomic layer deposition of CoSi on itself. The slab was cut from the crystal at rev-vdW-DF2's lattice (a = 4.419 Å), and is 7.5 Å thick, with its lowest 50% of atoms held and Co and Si outermost. In rev-vdW-DF2 it had the lowest surface energy, by only 1 to 3%, of 29 endings of 6 low-index faces that aren't polar, each in its smallest cell, at chemical potentials midway between those of the film's equilibria with its two neighbouring solids. In rev-vdW-DF2's tests of this slab with Cl, CO and an adatom, a finer k-mesh than the energies' moved an energy of adsorption by up to 0.008 eV (0.5%), a wider cell (where the site was the same) by 0.005 eV (0.3%), and more held layers by 0.01 eV (0.7%), where the percentages are of those energies' mean size. The clean slab has no moment in rev-vdW-DF2, but r²SCAN+rVV10 has a magnetic state that is 20 meV an atom lower, which isn't used.", "method": "Plane-wave PAW DFT. rev-vdW-DF2 made the structures and vibrations, from starts that learned potentials proposed, and r²SCAN+rVV10, optB88-vdW and RPBE are single points on those structures. optB88-vdW is close kin to rev-vdW-DF2, so their agreement shows little, and RPBE has no dispersion, so it binds large fragments too weakly. A star marks what is adsorbed. Each fragment is alone in its cell on a clean face, where a film that grows is crowded and rough. Energies are electronic, with no zero-point energy unless they say so. The slab is Co48Si48, with its lowest 48 atoms held, in a cell of 1.17 nm² by 25 Å, with a dipole correction. Its k-mesh is 2×2 shifted for structures and 3×3 for energies, which are extrapolated from a Gaussian smearing of 0.2 eV. Each energy had a search for lower electronic states. rev-vdW-DF2's also tested for a magnet, and the other methods have spin only where it found one. Free molecules and solids were relaxed in rev-vdW-DF2 too, in cells and meshes of their own, and each method has one cutoff for them and the slab. Atoms count as bonded within 1.22 times the sum of their covalent radii plus 0.1 Å, and hollows of different stacking aren't told apart. Wavenumbers are with the slab held still, so by the reduced mass the stretch of a bond to one of its atoms is too low, by up to about half where that atom is much the lighter.", "search": "The learned potential PET-MAD relaxed 112 starts, which were made by docking it at random sites. It then tried 64 changes to the lowest. Another learned potential relaxed 144 more starts. DFT relaxed 5 of the proposed structures.", "known_errors": ["Against 9 binding energies of H, O and small molecules on Ru, Rh and Ir, derived from measurements, the mean absolute error was 0.33 eV (29% of the mean size) in rev-vdW-DF2, 0.49 (43%) in r²SCAN+rVV10, 0.33 (29%) in optB88-vdW and 0.29 (25%) in RPBE. In rev-vdW-DF2, all of them were too strong. RPBE's error is mostly that of NH₃ and two alkanes, which it binds too weakly or not at all. In rev-vdW-DF2, 7 differences between them of over 0.2 eV (0.61 on average) were 25% off, and 100% had the right sign. So rev-vdW-DF2 missed our pass mark (0.2 eV and 25%, with differences under 50% off and 85% right in sign). Trends between faces are barely tested. No measured case had a halogen, a precursor or a large ligand, or was on Mo or a compound.", "A random 75 early fragments were searched again, about three times as hard and from another seed. In rev-vdW-DF2 that found a state over 0.1 eV lower (3% of a mean formation energy) in 6 of them, by at most 0.8 eV. The larger ones among them had had about 50 to 65 starts on PET-MAD, where later ones have 112."], "first_starts_that_became_something_else_on_PET-MAD": {"CH3CHCH2*": 1}, "formation_energy_eV": {"reaction": "3 CH4(g) → CH3CH2CH* + 3 H2(g)", "rev-vdW-DF2": 1.8, "r²SCAN+rVV10": 1.89, "optB88-vdW": 1.83, "RPBE": 2.82, "range": "1.02 eV, 49% of their mean size (0.09 eV without RPBE)", "signs": "agree"}, "in_rev-vdW-DF2": {"bonded": "C to 1 Co and 1 Si; C to 1 Co; H to 1 Co", "bonds_to_the_slab_Å": {"C1–Si(s)": [1.86], "C1–Co(s)": [2.02], "C3–Co(s)": [2.24], "H4–Co(s)": [1.7]}, "own_bonds_Å": {"C1–H2": 1.1, "C1–C3": 1.48, "C3–H4": 1.21, "C3–H5": 1.1, "C3–C6": 1.53, "C6–H7": 1.1, "C6–H8": 1.1, "C6–H9": 1.1}, "bader_charge_e": -0.78, "bader_charges_e": {"C1": -0.86, "H2": 0.03, "C3": -0.01, "H4": -0.04, "H5": 0.04, "C6": 0.04, "H7": 0.01, "H8": 0.01, "H9": 0.01}, "work_function_eV": {"clean": 4.79, "with_it": 4.32}, "d_band_centre_of_the_bonded_atoms_when_clean_eV": -1.05, "largest_move_of_a_slab_atom_Å": 0.19, "wavenumbers_cm-1": "67 110 196 251 284 295 409 652 701 801 918 1020 1042 1074 1172 1186 1297 1359 1437 1443 1566 1974 2936 2950 2979 3016 3021", "poses_and_their_eV_above_it_on_the_structures_mesh": [["C to 1 Co and 1 Si; C to 1 Co; H to 1 Co", 0.0], ["C to 1 Co and 1 Si; C to 1 Co; H to 1 Co", 0.07], ["C to 1 Co and 1 Si", 0.12], ["C to 1 Co and 1 Si", 0.14]], "structure_Å": "C1 0.00 0.00 1.47; H2 -0.90 -0.49 1.88; C3 0.48 1.18 2.22; H4 0.38 2.17 1.54; H5 1.57 1.19 2.36; C6 -0.29 1.53 3.49; H7 0.01 2.51 3.89; H8 -0.12 0.77 4.26; H9 -1.37 1.57 3.28; Si(s) 0.96 -0.83 0.10; Co(s) -0.16 1.46 0.09"}, "run_times": ["a search for a fragment's poses with the learned potential PET-MAD (105 atoms): 469 s on 16 vCPUs (AMD EPYC).", "relaxations with a learned potential, and not DFT (105 atoms): 21 s on one shared H100.", "rev-vdW-DF2 relaxation of a slab, 6 runs (96 to 105 atoms): 26 to 211 s each on 16 vCPUs (AMD EPYC).", "rev-vdW-DF2 single point on a slab, with a search for lower electronic states, 3 runs (96 to 105 atoms): 18 to 636 s each on 16 vCPUs (AMD EPYC).", "r²SCAN+rVV10 single point on a slab, with a search for lower electronic states, 2 runs (96 to 105 atoms): 173 to 240 s each on 16 vCPUs (AMD EPYC).", "optB88-vdW single point on a slab, with a search for lower electronic states, 2 runs (96 to 105 atoms): 42 to 86 s each on 16 vCPUs (AMD EPYC).", "RPBE single point on a slab, with a search for lower electronic states, 2 runs (96 to 105 atoms): 36 to 68 s each on 16 vCPUs (AMD EPYC).", "rev-vdW-DF2 force constants of an adsorbate by finite differences in the DFT code, 2 runs (105 atoms): 878 to 896 s each on 16 vCPUs (AMD EPYC)."]}